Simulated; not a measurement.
{"formula": "CdAl2Te4", "space_group": "I-4", "property": "point defect", "of": {"defect": "In on Cd's site"}, "method": {"name": "HSE06 supercell at one k-point, with the atoms held where r²SCAN+rVV10 left them after a search in PBEsol, and corrected for its size", "program": "VASP 6.6.1, with our DFT code for the band gap and the permittivities, and pydefect 0.10.1 for the correction"}, "notes": ["Charges from +1 to −1 were calculated, in a supercell of 56 atoms whose images lie 12.4 Å apart. There, at one mean-value k-point, away from Γ, VASP relaxed twelve defect structures with PBEsol, and then, with r²SCAN+rVV10, the best at each charge that the defect held. A relaxation stops, often at its first step in the second functional, once it is predicted to gain under 4 meV more in the first or 8 meV in the second, and that gain is counted. One that runs out of steps may have up to 50 meV left. The size correction (after Kumagai and Oba) uses a static permittivity of 9.5 to 9.6 by axis.", "Only the nearest neighbours are listed, so longer bonds may be left out.", "The remaining notes are on the crystal's structure and ground state.", "The gap in r²SCAN+rVV10 is typically 20 to 30% too narrow, by our tests.", "With spin–orbit coupling a gap in r²SCAN+rVV10 is usually too narrow, so it needn't be nearer the real one than the gap without."], "caution": "Some of these results are doubtful; see the notes after them.", "values": {"host_band_gap_eV": 2.57, "stable_charges": [1, 0, -1], "transition_levels": [{"charges": "+1/0", "above_valence_band_eV": 1.9, "below_conduction_band_eV": 0.68}, {"charges": "0/-1", "above_valence_band_eV": 1.92, "below_conduction_band_eV": 0.65}]}, "structure": {"cell": {"a": 6.193, "c": 11.782}, "sites": [["Cd", "2a", 0, 0, 0], ["Al", "2b", 0, 0, 0.5], ["Al", "2c", 0, 0.5, 0.25], ["Te", "8g", 0.2261, 0.2455, 0.6378]], "relaxed_in": "r²SCAN+rVV10", "starting_structure": "a calculated one from the Materials Project"}, "ground_state": {"method": "r²SCAN+rVV10", "program": "our DFT code", "energy_above_hull_meV_per_atom": 0, "magnetic_order": "none"}, "notes_on_the_results": {"notes": ["VASP then ran HSE06 on three of the defect's structures and on the perfect cell, with the atoms held. Those are the states that were stable in r²SCAN or might become so, and the hybrid hasn't tested any other charge. The valence-band top is the perfect cell's highest level, moved by r²SCAN's step from its k-point to the true top, and the gap of 2.6 eV is HSE06's by our DFT code. These values leave out spin–orbit coupling, which narrows the ground state's gap by 0.26 eV.", "As the Fermi level rises through the gap, the defect's charge goes from +1 to 0, then −1. (+1/0) lies 1.90 eV above the valence-band top and 0.68 eV below the conduction-band bottom. (0/−1) lies 1.92 eV above the valence-band top and 0.65 eV below the conduction-band bottom.", "Counting from the valence-band top, the study from r²SCAN+rVV10's energies, in the same gap, has (+1/0) at 1.85 eV; (0/−1) at 1.94 eV.", "At a charge of +1, it has 4 Te at 2.81 Å, where Cd had 4 Te at 2.83 Å. At a charge of 0, with one unpaired electron and 39% of the atoms' spin on one In, it has 4 Te at 2.96 Å, where Cd had 4 Te at 2.83 Å. At a charge of −1, it has 4 Te at 2.94 to 3.47 Å and 2 Al at 3.23 Å, where Cd had 4 Te at 2.83 Å (of which 1 Te is now 4.02 Å away), and lies 1.6 Å off the site.", "The charge 0 is stable by only 0.01 eV, which is within this method's error, so it may not be stable at all. HSE06 often makes so wide a gap too narrow, by a few tenths of an eV or, in the widest, by over 2 eV, so levels may lie further from one edge or both than is given, and one just inside the true gap may be missed."], "on_the_method": {"known_error": "Twenty donors' levels were 0.13 eV from measured ones on average, but the eight deeper than 0.1 eV were 0.3 off and the worst 1.2."}}, "run_times": {"this_property": ["Our DFT code, r²SCAN single point, 2 runs (7 atoms): 9 s (4×4×4 k-mesh) and 17 s (200 k-points) on 4 vCPUs (AMD EPYC).", "Our DFT code, r²SCAN single point with band energies, 2 runs (7 atoms, 4×4×4 k-mesh): 11 s (bands at 26 k-points) and 18 s (bands at 62 k-points) on 4 vCPUs (AMD EPYC).", "Our DFT code, HSE06 single point with band energies (7 atoms, 4×4×4 k-mesh, bands at 2 k-points): 56 s on 16 vCPUs (AMD EPYC).", "Our DFT code, r²SCAN single point with band energies (7 atoms, 75 k-points, bands at 4 k-points): 9 s on 4 vCPUs (Intel Xeon 6975P-C).", "Our DFT code, r²SCAN DFPT Γ-point phonons, permittivity and Born charges with their ground state (7 atoms, 75 k-points, 7×7×7 k-mesh for the density and further k-points of its own for the field's response): 2.2 min on 4 vCPUs (AMD EPYC 9R45).", "pydefect, finite-size charge corrections, 13 runs: 2 to 4 s each on 4 vCPUs, summing to 31 s.", "Its runs, timed or not, include those on the perfect crystal, and the semilocal search for the defect's structures."]}}